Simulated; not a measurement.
{"formula": "SrFe2AsN", "space_group": "Cmcm", "property": "Bader charges", "method": {"name": "r²SCAN, with Bader's analysis of the density", "program": "our DFT code", "known_error": "In our tests on over 100 crystals, our DFT code's and VASP's mean charges of an element differed by 0.01 e in the median, and by about 0.3 e at most, in perchlorates, where our DFT code's match a calculation with all the electrons."}, "notes": ["A Bader charge is not an oxidation state: in a salt it's usually smaller, and in an alloy it also counts how the atoms share the space.", "Our own script averages the atoms' charges, and gives any maximum of the density on a bond between two like atoms of a non-metal or metalloid to those atoms.", "Electrons between the atoms, as in an electride, count as an atom's unless the density has a maximum there.", "The remaining notes are on the crystal's structure and ground state.", "r²SCAN can give a metal moments that are too large, or that the real one lacks, and can choose the wrong order."], "caution": "The crystal's structure or ground state is in some doubt; see the notes after the results.", "values": {"mean_charges_e": {"Sr": 1.42, "Fe": 0.64, "As": -1.16, "N": -1.54}, "mean_basin_volumes_Å3": {"Sr": 16.1, "Fe": 12.6, "As": 22.2, "N": 14.4}}, "structure": {"cell": {"a": 3.797, "b": 11.11, "c": 7.375}, "sites": [["Sr", "4c", 0, 0.4582, 0.25], ["Fe", "8f", 0, 0.1625, 0.0503], ["As", "4c", 0, 0.7317, 0.25], ["N", "4a", 0, 0, 0]], "relaxed_in": "r²SCAN", "starting_structure": "a calculated one, made by putting other elements into a structure from the Materials Project or the Crystallography Open Database and relaxing it with the learned potential PET-OMat"}, "ground_state": {"method": "r²SCAN", "program": "our DFT code", "energy_above_hull_meV_per_atom": 37, "magnetic_order": "antiferromagnetic"}, "notes_on_the_results": {"notes": ["The remaining notes are on the crystal's structure and ground state.", "The ground state's bands, in r²SCAN, touch or overlap only slightly, and that functional can close a real gap."]}, "run_times": {"this_property": ["Our DFT code, r²SCAN single point with Bader charges (20 atoms, 300 k-points, spin-polarised): 58 s on 16 vCPUs (AMD EPYC)."]}}